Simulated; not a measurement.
{"formula": "Cu2WO4", "space_group": "P-1", "property": "point defect", "of": {"defect": "O vacancy", "site": ["O", "2i", 0.489, 0.4536, 0.658]}, "method": {"name": "DD-RSH-CAM supercell at one k-point, with the atoms held where r²SCAN left them after a search in PBEsol, and corrected for its size", "program": "VASP 6.6.1, with our DFT code for the band gap and the permittivities, and pydefect 0.10.1 for the correction", "known_error": "Seven anion vacancies' levels were 0.2 eV from measured ones on average."}, "notes": ["The remaining notes are on the crystal's structure and ground state.", "r²SCAN binds monovalent Cu in oxides too weakly against divalent Cu and the metal, by about 0.1 eV for each Cu atom in our test against measurement. So it makes Cu₂O unstable against CuO and Cu, though the real one is stable.", "r²SCAN puts Cu's and Ag's filled d levels too high, so such a compound's gap is typically 0.8 to 1.5 eV too narrow, and can close."], "caution": "Some of these results are doubtful; see the notes after them.", "values": {"host_band_gap_eV": 3.24, "stable_charges": [2, 1, 0], "further_charges_may_be_stable": true, "transition_levels": [{"charges": "+2/+1", "above_valence_band_eV": 0.17, "below_conduction_band_eV": 3.07}, {"charges": "+1/0", "above_valence_band_eV": 1.82, "below_conduction_band_eV": 1.42}]}, "structure": {"cell": {"a": 5.861, "b": 7.89, "c": 8.142, "alpha": 110.19, "beta": 95.1, "gamma": 93}, "sites": [["Cu", "1a", 0, 0, 0], ["Cu", "1b", 0, 0, 0.5], ["Cu", "2i", 0.1283, 0.3617, 0.0481], ["Cu", "2i", 0.143, 0.2423, 0.3368], ["Cu", "2i", 0.2193, 0.7041, 0.4013], ["W", "2i", 0.3475, 0.638, 0.7747], ["W", "2i", 0.4913, 0.072, 0.8201], ["O", "2i", 0.1341, 0.6645, 0.6025], ["O", "2i", 0.1389, 0.5415, 0.8754], ["O", "2i", 0.2493, 0.0652, 0.6696], ["O", "2i", 0.2801, 0.8215, 0.2472], ["O", "2i", 0.2921, 0.9226, 0.9488], ["O", "2i", 0.4196, 0.2871, 0.0086], ["O", "2i", 0.4342, 0.1735, 0.2867], ["O", "2i", 0.489, 0.4536, 0.658]], "relaxed_in": "r²SCAN", "starting_structure": "a calculated one from the Materials Project"}, "ground_state": {"method": "r²SCAN", "program": "our DFT code", "energy_above_hull_meV_per_atom": 54, "magnetic_order": "none"}, "notes_on_the_results": {"notes": ["Charges from +2 to 0 were calculated, in a supercell of 84 atoms whose images lie 10.1 Å apart. There, at one mean-value k-point, away from Γ, VASP relaxed nine defect structures with PBEsol, and then, with r²SCAN, the best at each charge that the defect held. A relaxation stops, often at its first step in the second functional, once it is predicted to gain under 4 meV more in the first or 8 meV in the second, and that gain is counted. One that runs out of steps may have up to 50 meV left. The size correction (after Kumagai and Oba) uses a static permittivity of 10.8 to 12.5 by axis. Of three sites it is on the one that is lowest at a charge of +2, by 0.41 and 0.98 eV in PBEsol. Its other charges were started only there, and on another site its levels may differ. Of the eight sites that O has, only three were calculated.", "VASP then ran DD-RSH-CAM on three of the defect's structures and on the perfect cell, with the atoms held. Those are the states that were stable in r²SCAN or might become so, and the hybrid hasn't tested any other charge. The valence-band top is the perfect cell's highest level, moved by r²SCAN's step from its k-point to the true top, and the gap of 3.2 eV is DD-RSH-CAM's by our DFT code. These values leave out spin–orbit coupling, which narrows the ground state's gap by 0.05 eV. DD-RSH-CAM's share of exact exchange falls from 100% at short range to 16% at long range, which is the inverse of the crystal's electronic permittivity, and is half way between at 0.4 Å. Where a band edge is made of d levels whose shell isn't full, DD-RSH-CAM's gap can be far too wide: by 1 to 3 eV in the monoxides from MnO to NiO (Liu et al., 2020, J. Phys.: Condens. Matter 32, 015502). In our tests it is 0.7 eV too wide in TiO₂, whose shell is empty, and in LiCoO₂, whose cobalt has no moment, it is 6.5 eV where HSE06 gives 4.2. In our tests DD-RSH-CAM gives Cu₂O its measured gap, but makes those of CuCl, CuBr and CuI 0.5 to 0.8 eV too wide.", "As the Fermi level rises through the gap, the defect's charge goes from +2 to +1, then 0. (+2/+1) lies 0.17 eV above the valence-band top and 3.07 eV below the conduction-band bottom. (+1/0) lies 1.82 eV above the valence-band top and 1.42 eV below the conduction-band bottom. No negative state was found to be stable in the gap.", "Counting from the valence-band top, the study from r²SCAN's energies, in HSE06's gap of 2.3 eV, has (+1/0) at 1.14 eV. That puts (+1/0) 1.19 eV below HSE06's conduction-band bottom.", "At a charge of +2, its nearest W (at first 1.74 Å away) moves about 0.65 Å outwards. At a charge of +1, with one unpaired electron and 82% of the atoms' spin on one Cu and one W, its nearest W (at first 1.74 Å away) moves about 0.6 Å outwards. At a charge of 0, its nearest W (at first 1.74 Å away) moves about 0.55 Å outwards.", "At a charge of +2, DD-RSH-CAM leaves a force of 1.5 eV/Å, net of any in the perfect cell, on an atom, so that state might gain up to some tenths of an eV by relaxing.", "No run was made at a negative charge, since the search stops where PBEsol shows no level of the defect's own for more electrons, so such a state isn't ruled out. That near the valence-band top, and at so high a charge, (+2/+1) may not lie in the gap at all, given the error of the correction for the cell's size.", "The remaining notes are on the crystal's structure and ground state.", "Learned potentials relaxed some other structures of this formula and put them higher, and DFT didn't calculate them, so one may still be lower."]}, "run_times": {"this_property": ["Our DFT code, r²SCAN DFPT permittivity and Born charges with their ground state (28 atoms, 72 k-points, further k-points of its own for the field's response): 86 s on 16 vCPUs (AMD EPYC).", "Our DFT code, RPA@r²SCAN dielectric matrix at one q-point with its ground state (28 atoms, 2 k-points, 1,463 empty bands, 150 eV screening cutoff): 52 s on 16 vCPUs (AMD EPYC).", "Our DFT code, DD-RSH-CAM single point (28 atoms, 48 k-points): 5.3 min on 32 vCPUs (AMD EPYC).", "Our DFT code, DD-RSH-CAM's screened stand-in single point with band energies (28 atoms, 48 k-points, bands at 4 k-points): 6.0 min on 32 vCPUs (AMD EPYC).", "Our DFT code, r²SCAN single point (28 atoms, 36 k-points): 11 s on 16 vCPUs (AMD EPYC).", "Our DFT code, HSE06 single point with band energies (28 atoms, 48 k-points, bands at 4 k-points): 4.4 min on 32 vCPUs (AMD EPYC).", "Our DFT code, r²SCAN single point with band energies (28 atoms, 60 k-points, bands at 4 k-points): 11 s on 16 vCPUs (AMD EPYC).", "Our DFT code, r²SCAN DFPT Γ-point phonons, permittivity and Born charges with their ground state (28 atoms, 72 k-points, further k-points of its own for the field's response): 3.0 min on 16 vCPUs (AMD EPYC).", "pydefect, finite-size charge corrections, 10 runs: 2 to 4 s each on 4 vCPUs (AMD EPYC), summing to 27 s.", "Its runs, timed or not, include those on the perfect crystal, and the semilocal search for the defect's structures."]}}